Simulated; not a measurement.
{"material": "amorphous SiO₂/largely crystalline HfO₂ with an oxide layer of 50% Gd and 50% Tm", "family": "dipole layers between amorphous silica and largely crystalline hafnia", "design": {"dopant": "Tm", "codopant": "Gd", "share": 50}, "added_cations_1e14_per_cm2": {"Gd": 3.63, "Tm": 3.63}, "method": "Learned potentials made this structure. NEP89 quenched the two films, and PET-MAD relaxed them, and then, with every mass set to 25 u, melted the middle of the stack at 5000 K, held it at 3200 K for 4.5 ps, cooled it to 1400 K in 9 ps and then to 100 K, and relaxed it. r²SCAN in VASP at 420 eV (PAW, Γ point, dipole correction) then relaxed it for up to 12 steps, towards 0.12 eV/Å. Atoms tagged 0 stayed where the potentials put them, and those tagged 2 moved as one body. A threshold shift is the vacuum step of a blank, which is the same stack with a layer of HfO₂, less this stack's. The learned potential is poor for open 4f shells, so it melted Y in place of Gd, and only the DFT relaxation tells the two apart. There Gd is trivalent, with its 4f electrons held in the core, so their levels are left out of the gap. The learned potential is poor for open 4f shells, so it melted Lu in place of Tm, and only the DFT relaxation tells the two apart. There Tm is trivalent, with its 4f electrons held in the core, so their levels are left out of the gap. Our DFT code has no PAW file of Eu, Gd or Yb with 4f in the core, so VASP calculated these cells. The undoped ones are our DFT code's.", "check_against_measurements": "This method missed its check: for six elements, differences between mean shifts were 0.32 V off, where 0.25 was allowed and predicting no change gives 0.44. That supports a large change's direction, and not its size. The other quantities are unchecked. Measured with Gd alone, in other stacks: about −0.35 V from a cap of unknown dose, though +0.11 V without the gate's silicon overlayer (Caraveo-Frescas et al., Applied Physics Letters, 2012). No measured shift was compared for Tm.", "limits": "There is no silicon channel, gate metal or fixed charge, and the layer was put at the interface by hand. The potentials have no explicit long-range electrostatics. PET-MAD's energies favour large dipoles more than r²SCAN's do, so it probably exaggerates differences between layers. The slab's free faces can set its gap. The melt's height is fixed by an assumed volume for each oxide, which the added thickness mostly repeats.", "note": "This is one small glass. Its step scatters from glass to glass by 0.6 to 1.2 V, depending on the layer, so only the mean of many is a prediction. A state's shares are of its weight inside VASP's PAW spheres, and another division would give other shares.", "caution": "Some of these results are doubtful; see the notes after them.", "zero_of_the_shifts": "The blank only adds HfO₂ to HfO₂, which should shift nothing, yet its vacuum step lies 0.26 ± 0.05 V from that of the stack with no layer, for an unknown cause. So the zero of these shifts is unsure by about that much, and those from the blank were mostly more negative than the measured ones.", "threshold_shift_of_all_cells_V": {"mean": -0.281, "standard_error": 0.082, "cells": 128, "mean_from_the_stack_with_no_layer": -0.016}, "r2SCAN": {"vacuum_step_hafnia_less_silica_eV": -1.264, "slab_gap_eV": 4.491, "highest_filled_state_shares": {"O": 0.92, "Si": 0.01, "Hf": 0.0, "Tm": 0.07, "Gd": 0.01}, "lowest_empty_state_shares": {"O": 0.14, "Si": 0.0, "Hf": 0.84, "Tm": 0.01, "Gd": 0.01}, "threshold_shift_V": 0.296, "largest_force_left_eV_per_angstrom": 0.379, "dopants": {"Gd": {"effective_coordination_number": 4.89, "oxygen_bond_angstrom": 2.278, "share_of_its_oxygens_on_Si": 0.53, "share_of_its_oxygens_on_Hf": 0.47}, "Tm": {"effective_coordination_number": 5.47, "oxygen_bond_angstrom": 2.217, "share_of_its_oxygens_on_Si": 0.48, "share_of_its_oxygens_on_Hf": 0.48}}, "Si_O_Si_bridges": 40, "oxygens_on_one_Si": 16, "O_O_bonds": 0}, "structure_from_the_learned_potentials": {"cell_angstrom": [10.5, 10.5, 29.0], "elements": "O O O Si O O Si O O Si Si Si O O Si Si O Si O Si O Si Si Si O O Si O Si O O O Si Si O O Si O O Si O O Si O O O O O O O O O O Si O Si Si O O Si O O O O O O O O Si O O O O Hf Hf O O O O O O O O Hf Hf O O Hf O O O Hf O O O O Hf Hf O O O O Hf O Hf O O O Hf O Hf Hf O O O O O Hf Hf Hf O O O Hf Hf O O Hf O Hf O O O Hf O Hf O O O O Hf O Hf O Tm Tm O Gd O Gd O Tm Gd O O O O O O O O O Tm Gd", "tags": "01101111001111000100001000001101110101111011110100001100111001111000101021211221222121121211111111222211122221221211122112212211122222112112221111111111111111111111", "positions_angstrom": [[9.99, 1.163, 5.217], [6.255, 1.513, 10.366], [5.283, 0.204, 17.925], [6.334, 0.602, 7.007], [10.395, 8.467, 9.17], [6.084, 6.203, 12.047], [3.38, 5.662, 14.105], [0.202, 4.71, 14.31], [8.33, 4.993, 7.709], [7.31, 4.896, 8.973], [10.457, 1.703, 9.107], [3.599, 7.645, 9.117], [7.995, 10.164, 10.979], [0.607, 2.946, 9.94], [10.016, 8.405, 7.597], [2.273, 7.023, 6.827], [2.165, 5.665, 5.929], [5.875, 6.928, 10.654], [5.89, 4.426, 8.293], [10.462, 2.546, 6.006], [2.137, 4.033, 7.998], [7.879, 7.685, 5.783], [3.189, 3.417, 12.015], [8.198, 4.75, 6.092], [9.816, 9.944, 7.096], [5.176, 10.099, 6.455], [4.969, 8.501, 6.677], [7.59, 0.715, 5.988], [5.696, 1.606, 11.903], [6.924, 6.4, 9.521], [8.616, 7.689, 7.221], [4.197, 2.139, 12.174], [7.752, 3.795, 12.142], [1.04, 9.363, 9.956], [2.608, 6.528, 8.352], [7.676, 4.184, 10.479], [9.007, 10.452, 5.771], [4.206, 1.44, 15.722], [3.105, 3.644, 10.415], [7.542, 0.686, 9.761], [10.144, 7.4, 14.991], [3.49, 7.952, 6.232], [6.861, 9.443, 11.931], [0.74, 9.366, 11.518], [8.875, 1.546, 9.482], [6.758, 1.221, 16.05], [8.546, 9.016, 5.02], [7.6, 4.782, 13.491], [6.987, 0.029, 8.372], [0.841, 7.789, 6.876], [8.214, 6.169, 5.25], [1.482, 3.083, 5.645], [5.909, 0.123, 12.551], [5.327, 0.416, 16.237], [6.249, 7.796, 5.939], [5.566, 3.624, 6.894], [1.784, 4.086, 9.55], [6.029, 8.534, 10.917], [0.854, 0.391, 9.375], [2.477, 4.132, 6.413], [10.492, 2.224, 7.589], [3.705, 4.814, 12.758], [4.538, 6.692, 14.699], [2.573, 8.84, 9.568], [4.302, 6.782, 10.268], [5.664, 2.043, 7.207], [4.088, 3.887, 6.266], [4.992, 8.235, 8.265], [0.43, 6.278, 14.093], [6.736, 4.058, 5.846], [1.118, 5.36, 10.219], [9.41, 3.754, 5.662], [3.596, 0.351, 21.966], [6.601, 9.064, 18.599], [2.183, 5.608, 22.451], [5.454, 3.721, 17.044], [2.502, 9.038, 20.222], [8.804, 2.109, 23.931], [8.806, 9.105, 23.932], [2.541, 5.642, 20.391], [1.068, 0.358, 22.166], [6.319, 3.859, 22.166], [0.746, 9.109, 23.978], [9.209, 0.358, 19.848], [10.1, 0.357, 23.558], [10.178, 5.551, 19.768], [4.894, 5.434, 19.556], [2.184, 9.108, 22.452], [7.902, 3.895, 18.157], [8.805, 5.609, 23.933], [7.834, 7.322, 18.437], [8.988, 3.993, 19.893], [7.765, 2.096, 20.349], [7.635, 5.564, 20.324], [10.498, 0.245, 17.919], [7.943, 8.969, 16.346], [3.83, 7.257, 19.819], [3.519, 3.132, 16.448], [8.847, 7.352, 21.974], [3.554, 9.106, 23.924], [8.848, 0.353, 21.975], [0.746, 2.109, 23.979], [8.892, 7.341, 16.589], [2.166, 8.995, 16.399], [1.358, 9.012, 18.321], [6.32, 0.36, 22.166], [3.594, 3.855, 21.968], [1.066, 3.858, 22.163], [4.847, 7.358, 23.553], [2.65, 3.55, 18.212], [7.436, 9.109, 22.459], [2.182, 2.109, 22.451], [5.291, 7.557, 17.834], [5.994, 2.108, 23.98], [10.183, 2.271, 19.51], [6.639, 2.698, 12.631], [2.054, 6.616, 14.13], [4.847, 0.357, 23.552], [10.1, 3.857, 23.557], [1.292, 1.887, 18.337], [2.343, 2.055, 20.311], [1.069, 7.357, 22.165], [6.321, 7.359, 22.168], [3.593, 3.918, 19.934], [4.847, 3.858, 23.552], [5.994, 5.608, 23.98], [2.56, 0.335, 18.369], [3.805, 7.988, 16.359], [7.75, 9.119, 20.301], [7.434, 2.109, 22.458], [3.552, 2.106, 23.922], [3.554, 5.609, 23.923], [0.747, 5.607, 23.978], [10.1, 7.357, 23.557], [3.151, 4.562, 15.249], [9.294, 7.321, 19.892], [3.596, 7.354, 21.967], [4.837, 2.182, 19.772], [10.329, 9.137, 19.986], [8.845, 3.856, 21.975], [7.435, 5.609, 22.46], [5.994, 9.11, 23.979], [3.869, 0.336, 19.869], [5.06, 9.098, 19.939], [8.904, 0.43, 16.253], [6.506, 5.59, 18.227], [9.123, 2.541, 15.766], [6.567, 2.116, 18.489], [1.729, 3.124, 12.662], [7.388, 3.637, 15.538], [9.22, 3.161, 12.327], [0.213, 4.568, 11.897], [0.329, 2.415, 14.436], [7.872, 0.272, 18.362], [1.551, 2.288, 16.328], [7.5, 5.914, 16.016], [10.341, 7.647, 17.94], [7.624, 8.573, 13.08], [5.057, 9.41, 15.714], [10.02, 0.236, 14.411], [2.769, 7.423, 18.163], [10.358, 6.633, 12.618], [6.687, 6.702, 13.901], [9.931, 8.99, 13.096]]}, "structure_after_r2SCAN": {"cell_angstrom": [10.5, 10.5, 29.0], "elements": "O O O Si O O Si O O Si Si Si O O Si Si O Si O Si O Si Si Si O O Si O Si O O O Si Si O O Si O O Si O O Si O O O O O O O O O O Si O Si Si O O Si O O O O O O O O Si O O O O Hf Hf O O O O O O O O Hf Hf O O Hf O O O Hf O O O O Hf Hf O O O O Hf O Hf O O O Hf O Hf Hf O O O O O Hf Hf Hf O O O Hf Hf O O Hf O Hf O O O Hf O Hf O O O O Hf O Hf O Tm Tm O Gd O Gd O Tm Gd O O O O O O O O O Tm Gd", "tags": "01101111001111000100001000001101110101111011110100001100111001111000101021211221222121121211111111222211122221221211122112212211122222112112221111111111111111111111", "positions_angstrom": [[9.99, 1.163, 5.217], [6.484, 1.43, 10.474], [5.798, -0.571, 17.573], [6.334, 0.602, 7.007], [10.441, 8.463, 9.161], [6.063, 6.225, 12.166], [3.801, 5.042, 13.953], [0.498, 4.366, 14.198], [8.33, 4.993, 7.709], [7.31, 4.896, 8.973], [10.53, 1.654, 9.072], [3.64, 7.613, 9.103], [8.166, 9.958, 10.828], [0.683, 2.892, 9.908], [10.016, 8.405, 7.597], [2.273, 7.023, 6.827], [2.165, 5.665, 5.929], [5.876, 6.902, 10.747], [5.89, 4.426, 8.293], [10.462, 2.546, 6.006], [2.137, 4.033, 7.998], [7.879, 7.685, 5.783], [3.393, 3.028, 11.831], [8.198, 4.75, 6.092], [9.816, 9.944, 7.096], [5.176, 10.099, 6.455], [4.969, 8.501, 6.677], [7.59, 0.715, 5.988], [5.943, 1.445, 12.004], [6.94, 6.354, 9.622], [8.616, 7.689, 7.221], [4.384, 1.776, 12.181], [7.915, 3.647, 11.971], [1.15, 9.365, 9.856], [2.608, 6.528, 8.352], [7.754, 4.07, 10.363], [9.007, 10.452, 5.771], [4.683, 0.688, 15.463], [3.329, 3.118, 10.205], [7.667, 0.574, 9.74], [10.682, 7.059, 14.886], [3.49, 7.952, 6.232], [7.127, 9.293, 11.901], [0.959, 9.376, 11.423], [8.976, 1.448, 9.457], [7.25, 0.475, 15.719], [8.546, 9.016, 5.02], [8.017, 4.786, 13.15], [6.987, 0.029, 8.372], [0.841, 7.789, 6.876], [8.214, 6.169, 5.25], [1.482, 3.083, 5.645], [6.357, 0.024, 12.672], [5.841, -0.346, 15.887], [6.249, 7.796, 5.939], [5.566, 3.624, 6.894], [2.019, 3.877, 9.564], [6.075, 8.508, 10.989], [0.976, 0.371, 9.247], [2.477, 4.132, 6.413], [10.492, 2.224, 7.589], [3.986, 4.431, 12.469], [4.979, 5.918, 14.708], [2.655, 8.855, 9.457], [4.328, 6.776, 10.281], [5.664, 2.043, 7.207], [4.088, 3.887, 6.266], [4.992, 8.235, 8.265], [0.926, 5.909, 14.01], [6.736, 4.058, 5.846], [1.648, 5.119, 10.469], [9.41, 3.754, 5.662], [4.186, -0.325, 21.652], [7.131, 8.401, 18.339], [2.773, 4.932, 22.137], [6.001, 3.084, 16.608], [3.064, 8.349, 19.936], [9.394, 1.433, 23.616], [9.396, 8.429, 23.617], [3.116, 4.96, 20.085], [1.658, -0.318, 21.851], [6.909, 3.183, 21.852], [1.336, 8.433, 23.663], [9.751, -0.303, 19.553], [10.69, -0.319, 23.244], [10.724, 4.884, 19.451], [5.44, 4.754, 19.246], [2.774, 8.432, 22.137], [8.436, 3.275, 17.893], [9.395, 4.933, 23.619], [8.359, 6.691, 18.184], [9.537, 3.326, 19.59], [8.327, 1.426, 20.032], [8.206, 4.912, 20.034], [11.029, -0.394, 17.697], [8.402, 8.316, 16.051], [4.374, 6.58, 19.517], [4.08, 2.428, 16.131], [9.437, 6.676, 21.659], [4.144, 8.429, 23.61], [9.438, -0.323, 21.66], [1.335, 1.433, 23.664], [9.407, 6.734, 16.377], [2.694, 8.423, 16.204], [1.875, 8.373, 18.096], [6.91, -0.316, 21.851], [4.184, 3.179, 21.653], [1.656, 3.182, 21.849], [5.437, 6.682, 23.238], [3.279, 2.851, 17.906], [8.026, 8.433, 22.144], [2.772, 1.433, 22.136], [5.781, 6.914, 17.599], [6.583, 1.432, 23.665], [10.739, 1.635, 19.232], [6.735, 2.701, 12.714], [2.557, 6.091, 14.19], [5.437, -0.319, 23.237], [10.69, 3.181, 23.243], [1.861, 1.237, 18.106], [2.917, 1.423, 20.025], [1.659, 6.681, 21.85], [6.911, 6.683, 21.853], [4.166, 3.247, 19.64], [5.437, 3.181, 23.238], [6.584, 4.931, 23.666], [3.089, -0.325, 18.143], [4.246, 7.32, 16.156], [8.307, 8.468, 20.018], [8.024, 1.433, 22.143], [4.142, 1.43, 23.607], [4.144, 4.933, 23.608], [1.337, 4.931, 23.663], [10.69, 6.681, 23.242], [3.53, 3.741, 14.86], [9.851, 6.649, 19.609], [4.186, 6.677, 21.652], [5.397, 1.487, 19.411], [10.873, 8.484, 19.733], [9.435, 3.18, 21.66], [8.025, 4.932, 22.145], [6.584, 8.434, 23.664], [4.442, -0.341, 19.577], [5.614, 8.445, 19.682], [9.374, -0.163, 16.01], [7.057, 4.946, 17.931], [9.529, 1.98, 15.527], [7.12, 1.459, 18.086], [1.922, 2.777, 12.456], [7.866, 3.186, 15.06], [9.27, 2.799, 12.149], [0.341, 4.235, 11.857], [0.856, 1.887, 14.32], [8.397, -0.41, 18.08], [2.075, 1.636, 16.12], [7.999, 5.368, 15.793], [10.869, 7.007, 17.71], [7.957, 8.352, 12.93], [5.594, 8.634, 15.326], [10.542, -0.234, 14.253], [3.252, 6.736, 17.902], [10.919, 6.353, 12.537], [6.998, 6.563, 13.924], [10.283, 8.565, 12.933]]}, "notes_on_the_results": {"known_limit": "Where our DFT code holds a lanthanide's 4f shell in the core, it uses pslibrary's PAW files with an added f projector. That projector was set by agreement with VASP, so a repeat in VASP isn't wholly independent. "}, "run_times": ["melt and quench of 2 cells with the learned potential PET-MAD, 64 runs (164 atoms): 3,252 to 5,712 s each on 4 vCPUs (AMD EPYC, Intel Xeon).", "r²SCAN relaxation in VASP, 128 runs (164 atoms): 1,380 to 11,804 s each on 16 vCPUs (AMD EPYC, Intel Xeon).", "HSE06 single point in VASP, 4 runs (164 atoms): 1,364 to 2,276 s each on 16 vCPUs (AMD EPYC)."]}